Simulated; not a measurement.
{"step": "AlH(CH3)2* → AlH(CH3)* + CH3*", "covered_by": "Cl*, 12 in the cell, or 8.8 a nm²", "face": "γ-TiAl(110)", "about": "Part of a network of reactions for the thermal atomic layer deposition of TiAl on itself. The slab was cut from the crystal at rev-vdW-DF2's lattice (a = 2.808, c = 4.064 Å), and is 8.4 Å thick, with its lowest 57% of atoms held and Al outermost. Its indices are those of the usual four-atom cell, whose a is √2 times that one. In rev-vdW-DF2 it had the lowest surface energy, by only 1 to 3%, of 8 endings of 5 low-index faces that aren't polar, each in its smallest cell, at chemical potentials midway between those of the film's equilibria with its two neighbouring solids. In rev-vdW-DF2's tests of this slab with Cl, CO and an adatom, a finer k-mesh than the energies' moved an energy of adsorption by up to 0.02 eV (1.3%), a wider cell (where the site was the same) by 0.02 eV (1.4%), and more held layers by 0.09 eV (6.0%), where the percentages are of those energies' mean size. The film is taken to be this form of the crystal, though it may grow in another, or be amorphous. The clean slab has no moment in rev-vdW-DF2, but r²SCAN+rVV10 has a magnetic state that is 5 meV an atom lower, which isn't used.", "method": "Plane-wave PAW DFT in our DFT code. rev-vdW-DF2 made the structures and vibrations, from starts that learned potentials proposed, and r²SCAN+rVV10, optB88-vdW and RPBE are single points on those structures. optB88-vdW is close kin to rev-vdW-DF2, so their agreement shows little. RPBE has no dispersion, so it binds large fragments too weakly, to the slab and to each other. A star marks what is adsorbed. Energies are electronic, with no zero-point energy unless they say so. PET-MAD ran with D3 dispersion. The slab is Al48Ti36, with its lowest 48 atoms held, in a cell of 1.37 nm² by 27.5 Å, with a dipole correction. Its k-mesh is 2×2 shifted for structures and 3×3 for energies, which are extrapolated from a Gaussian smearing of 0.2 eV. Each energy had a search for lower electronic states. rev-vdW-DF2's also tested for a magnet, and the other methods have spin only where it found one. In a bond or a structure the slab's atoms are marked (s) and the layer's (l), and z is from the slab's highest atom under the layer alone. Atoms count as bonded within 1.22 times the sum of their covalent radii plus 0.1 Å, and hollows of different stacking aren't told apart. Wavenumbers are with the slab held still, so by the reduced mass the stretch of a bond to one of its atoms is too low, by up to about half where that atom is much the lighter. The layer is held still too, so the stretch of a heavy atom's bond to one of its light atoms can be several times too low. The layer's copies are spectators, and whatever the equation names is added to them. Every structure has that same count, which stay whole on the slab but are arranged anew, and its energy is taken against the layer alone, as its own search arranged it, which needn't be the lowest way. What is added can squeeze the spectators into the rest of a small cell, which can cost more than on a wide face at this coverage. Only a metal atom that is added, bare or in a complex, may bond to spectators, and not if one of its ligands is their like. Any other bond to one counts as another species, and so as another step. Whether such a layer would form, or last at a process's temperature, isn't tested here. Each reactant and product is at its lowest found, in a cell of its own with the whole layer. But AlH(CH3)2* was sought by landing the free molecule, so a lower form may lie behind a barrier. A path may pass through such a form, and the values still count from the given one.", "the_layer_alone_in_rev-vdW-DF2": {"copies_by_their_bonds": {"Cl to 2 Al": 4, "Cl to 1 Al": 4, "Cl to 1 Al and 2 Ti": 2, "Cl to 2 Al and 2 Ti": 2}, "it_rebuilds_the_face": "It moves atoms of the slab by up to about 1.4 Å."}, "search": "The learned potential PET-MAD began 18 scans and 40 guesses with the bonds half made, tried tops in 64 further arrangements of the spectators, and refined the lowest. DFT tried 1 of its lowest paths, and a lower one may exist. Moves between sites, of the spectators too, are taken to be faster than the step.", "known_errors": ["Against 15 barriers of small molecules on Ru, Rh, Ir and NiAl, derived from measurements (three are those of functionals that match molecular beams, one of them RPBE), the mean absolute error was 0.41 eV (46% of the mean size) in rev-vdW-DF2, 0.50 (55%) in r²SCAN+rVV10, 0.35 (39%) in optB88-vdW and 0.16 (18%) in RPBE. On average rev-vdW-DF2 put the 7 from the gas 0.56 eV (77%) too low, the 5 splittings on the surface 0.29 eV (31%) too low and the 3 recombinations 0.28 eV (22%) too high. In rev-vdW-DF2, 29 differences between them of over 0.2 eV (0.87 on average) were 58% off, and 86% had the right sign. So rev-vdW-DF2 missed our pass mark (0.2 eV and 25%, with differences under 50% off and 85% right in sign). RPBE met it. Trends between faces are barely tested. No measured case had a halogen, a precursor or a large ligand, or was on Mo or a silicide.", "In all 26 whole reactions that were checked against tabulated enthalpies (of metal halides, carbonyls and RuO₄), all four methods put the way from the gaseous precursor to the film too far uphill, by a mean 1.6 to 1.9 eV a molecule (47% to 57% of the mean size). Their spread doesn't show this error, and how it's shared among the steps is unknown.", "That check is of clean faces. Among spectators only two values were checked, water's binding among O on Ru and CO's barrier to burning among O on Rh (with 0.44 of a layer, against the measured 0.5), and the mean absolute error was 0.18 eV (20% of the mean size) in rev-vdW-DF2, 0.33 (37%) in r²SCAN+rVV10, 0.18 (21%) in optB88-vdW and 0.27 (30%) in RPBE. These are too few for a pass.", "A lower arrangement may exist. A fragment that is no step's reactant has seldom had such a start.", "Of 161 random states and tops on covered faces, a search twice as long from another seed found one lower by over 0.1 eV for 29 (18%), by 1.12 eV at most, and only a higher one for 25. It found one for 1 of the 2 that had none.", "In 14 random cases with no spin in the narrower cells, VASP's r²SCAN+rVV10 gave the saddles' heights over their two ends within 0.008 eV of this program's on average (1.0% of their mean size), and 0.04 eV at worst."], "outcome": "The top is a saddle that was converged on DFT's forces, with a negative curvature along its mode. DFT relaxations from its two sides gave the structures before and after it. Those could stop at 0.05 eV/Å, so either may be a shelf and no true minimum.", "top_above_the_reactants_eV": {"covered": {"optB88-vdW": 0.79, "RPBE": 1.25}}, "top_above_the_free_molecule_eV": {"covered": {"r²SCAN+rVV10": -1.24, "optB88-vdW": -0.8, "RPBE": 0.59, "signs": "differ, but only by RPBE's"}}, "top_above_the_products_eV": {"covered": {"r²SCAN+rVV10": 1.37, "optB88-vdW": 1.59, "RPBE": 1.84}}, "reaction_energy_eV": {"covered": {"rev-vdW-DF2": -0.82, "r²SCAN+rVV10": -1.03, "optB88-vdW": -0.8, "RPBE": -0.59, "range": "0.44 eV, 54% of their mean size (0.23 eV without RPBE)", "signs": "agree"}, "clean": {"rev-vdW-DF2": 0.09, "r²SCAN+rVV10": 0.14, "optB88-vdW": 0.01, "RPBE": -0.15}}, "entrance": "PET-MAD pressed the molecule through the layer onto the slab and lifted it off in several ways, and DFT relaxed only the highest point of the lowest one or two, with the height of its centre held and springs that keep its bonds from stretching far, which can raise it. A point whose layer then moved by over 0.8 Å is passed over, so the easiest way in may be lower. It lay 4.7 Å from the slab, and at -0.48 eV against the free molecule in rev-vdW-DF2. So no clear barrier over the gas was seen, but the potential may hide one further in. The layer moved by up to 0.3 Å in that relaxation, so a point further in may lie higher.", "rates": {"about": "By transition-state theory, at kT/h over the highest in free energy of the top and the two sides, with no tunnelling, diffusion or count of equivalent paths. Where two fragments meet, a constant is per site, and is to be multiplied by both coverages. The adsorbate's atoms vibrate harmonically on a rigid slab, with imaginary modes and those under 50 cm⁻¹ raised to that, which understates the entropy of what is loosely bound. They leave out the layer's own vibrations and the entropy of its arrangements.", "°C": [200, 300, 400], "forward": {"rev-vdW-DF2_zero_point_change_to_the_top_eV": 0.01, "rev-vdW-DF2_prefactor_over_the_top_at_300_°C_per_s": "2.6e+11", "log10_rate_constant_per_s": {"rev-vdW-DF2": [5.4, 6.4, 7.1], "r²SCAN+rVV10": [7.7, 8.3, 8.8], "optB88-vdW": [2.9, 4.4, 5.4], "RPBE": [-2.0, 0.3, 1.9], "range": [9.7, 8.0, 6.9], "range_without_RPBE": [4.8, 3.9, 3.4]}}, "backward": {"rev-vdW-DF2_zero_point_change_to_the_top_eV": 0.0, "rev-vdW-DF2_prefactor_over_the_top_at_300_°C_per_s": "3.5e+11", "log10_rate_constant_per_s": {"rev-vdW-DF2": [-3.2, -0.6, 1.2], "r²SCAN+rVV10": [-3.0, -0.5, 1.3], "optB88-vdW": [-5.4, -2.4, -0.4], "RPBE": [-8.1, -4.7, -2.3], "range": [5.1, 4.2, 3.6], "range_without_RPBE": [2.4, 1.9, 1.7]}}, "from_the_gas": {"about": "Of an ideal gas that is trapped at every collision, and then either leaves or takes this step, on 15 sites a nm². It assumes a free way to where the path begins, which may be a ready hole in the layer, so the real chance may be orders of magnitude lower.", "collisions_per_site_and_s_at_10_Pa": [11000.0, 9600.0, 8900.0], "log10_chance_per_collision_if_the_way_in_is_free": {"rev-vdW-DF2": [0.0, -0.1, -0.5], "r²SCAN+rVV10": [0.0, 0.0, 0.0], "optB88-vdW": [-0.1, -0.5, -1.3], "RPBE": [-14.0, -12.7, -11.7], "range": [14.0, 12.7, 11.7], "range_without_RPBE": [0.1, 0.5, 1.3]}}}, "in_rev-vdW-DF2": {"apart": {"AlH(CH3)2*": "H to 1 Al; Al to a spectator's Cl", "AlH(CH3)*": "H to 1 Al; Al to a spectator's Cl (×2)", "CH3*": "C to 1 Al"}, "along_the_path": {"before": {"eV_against_the_top_on_the_structures_mesh": -0.02, "parting_Al1–C2_Å": 2.18, "bonded": "Al to 2 Al and 1 Ti; C to 1 Al; H to 2 Al and 1 Ti; Al to a spectator's Cl"}, "top": {"eV_against_the_top_on_the_structures_mesh": 0.0, "parting_Al1–C2_Å": 2.46, "bonded": "Al to 2 Al and 1 Ti; C to 1 Al; H to 2 Al and 1 Ti; Al to a spectator's Cl"}, "after": {"eV_against_the_top_on_the_structures_mesh": -0.14, "parting_Al1–C2_Å": 3.2, "bonded": "Al to 3 Al and 1 Ti; C to 1 Al; H to 2 Al and 1 Ti; Al to a spectator's Cl (×2)"}}, "at_the_top": {"bonds_to_the_slab_Å": {"Al1–Al(s)": [2.69, 2.88], "Al1–Ti(s)": [3.06], "C2–Al(s)": [2.08], "H10–Ti(s)": [1.8], "H10–Al(s)": [1.82, 1.92]}, "own_bonds_Å": {"Al1–C2": 2.46, "Al1–C6": 1.96, "Al1–H10": 1.95}, "bader_charge_e": -0.59, "bader_charges_e": {"Al1": 1.81, "C2": -0.85, "C6": -0.71}, "work_function_eV": {"the_layer_alone": 5.56, "with_it": 5.13}, "wavenumbers_cm-1": "7i 112 118 162 194 200 217 259 288 402 559 618 652 661 708 714 1051 1177 1202 1382 1390 1399 1413 1510 2923 2936 2967 3022 3028 3061", "to_the_nearest_spectators_Å": ["Al1–Cl(l) 2.29", "H5–Cl(l) 2.63", "H7–Cl(l) 2.83"], "structure_Å": "Al1 0.00 0.00 1.06; C2 -1.76 -1.66 1.50; H3 -0.98 -1.81 2.26; H4 -2.46 -0.89 1.86; H5 -2.32 -2.61 1.53; C6 -0.60 1.05 2.61; H7 -1.70 1.09 2.71; H8 -0.19 0.54 3.50; H9 -0.21 2.07 2.59; H10 1.24 -0.02 -0.44; Ti(s) 0.32 -0.09 -1.98; Al(s) -1.37 -1.66 -0.55; Al(s) -1.68 1.31 -0.87; Al(s) 2.29 -1.62 -0.66; Al(s) 2.18 1.50 -0.79; Cl(l) 1.67 -1.46 1.67; Cl(l) -3.51 -4.28 -0.13; Cl(l) -4.47 1.17 2.16"}}, "notes": ["AlH(CH3)2* is bound differently on the clean face (Al to 2 Al and 2 Ti; C to 1 Al; H to 1 Al and 1 Ti), so the two faces' values are of unlike states.", "AlH(CH3)* is bound differently on the clean face (Al to 4 Al and 1 Ti; H to 1 Al), so the two faces' values are of unlike states.", "The clean face's top is no saddle."], "doubts": ["Some of these results are doubtful; see the notes after them."], "notes_on_the_results": {"doubts": ["AlH(CH3)2*, with the layer, moves an atom of the slab by about 1.8 Å, so it doesn't simply lie on the face as that was cut.", "On PET-MAD 13 of 112 starts of AlH(CH3)2* broke up, so it may split where it reaches the slab, as most of those starts put it in a ready hole in the layer. Its state is only the lowest that stayed whole.", "AlH(CH3)*, with the layer, moves an atom of the slab by about 1.81 Å, so it doesn't simply lie on the face as that was cut.", "CH3*, with the layer, moves an atom of the slab by about 1.92 Å, so it doesn't simply lie on the face as that was cut.", "The top, with the layer, moves an atom of the slab by about 1.89 Å, so it doesn't simply lie on the face as that was cut.", "The layer itself may not last. In rev-vdW-DF2 a structure of it in which one of the slab's atoms left its site lay 0.17 eV lower, and was set aside."]}, "run_times": ["a search for a fragment's layers with the learned potential PET-MAD (108 atoms): 5,760 s on 16 vCPUs (AMD EPYC).", "anneals by molecular dynamics, and relaxations with a learned potential, and not DFT (96 atoms): 136 s on one shared H100.", "relaxations with a learned potential, and not DFT (96 atoms): 2 s on one shared H100.", "rev-vdW-DF2 relaxation of a slab in our DFT code, 5 runs (96 atoms): 104 to 241 s each on 16 vCPUs (AMD EPYC).", "rev-vdW-DF2 single point on a slab in our DFT code, with a search for lower electronic states, 4 runs (96 to 106 atoms): 36 to 1,141 s each on 16 vCPUs (AMD EPYC, Intel Xeon).", "a search for a fragment's poses with the learned potential PET-MAD (94 atoms): 965 s on 16 vCPUs (AMD EPYC).", "a search for a step's saddles with the learned potential PET-MAD, 2 runs (94 to 106 atoms): 1,581 to 2,974 s each on 16 vCPUs (AMD EPYC, Intel Xeon).", "a search for a fragment's poses among spectators with the learned potential PET-MAD (106 atoms): 2,556 s on 16 vCPUs (AMD EPYC).", "rev-vdW-DF2 search for a saddle and its ends in our DFT code, with the learned potential PET-MAD choosing the steps (106 atoms): 267 s on 16 vCPUs (AMD EPYC).", "r²SCAN+rVV10 single point on a slab in our DFT code, with a search for lower electronic states, 2 runs (96 to 106 atoms): 356 to 523 s each on 16 vCPUs (AMD EPYC, Intel Xeon).", "optB88-vdW single point on a slab in our DFT code, with a search for lower electronic states, 2 runs (96 to 106 atoms): 58 to 91 s each on 16 vCPUs (AMD EPYC, Intel Xeon).", "RPBE single point on a slab in our DFT code, with a search for lower electronic states, 2 runs (96 to 106 atoms): 54 to 116 s each on 16 vCPUs (AMD EPYC, Intel Xeon).", "rev-vdW-DF2 force constants of an adsorbate by finite differences in our DFT code, 2 runs (106 atoms): 650 to 1,593 s each on 16 vCPUs (AMD EPYC, Intel Xeon)."]}